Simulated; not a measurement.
{"material": "amorphous Be₀.₆Ga₀.₄O₁.₂ on 4H-SiC", "family": "amorphous insulators on GaN and silicon carbide", "design": {"channel": "4H-SiC", "host": "Be", "guest": "Ga", "share": 0.4, "nitrogen": 0}, "what": "one periodic stack of amorphous Be₀.₆Ga₀.₄O₁.₂ and 4H-SiC(0001), with two interfaces", "formula": "Be36Ga24C120H24O84Si120", "method": "Quenched from the melt with the learned potential PET-MAD, and partly relaxed in r²SCAN with the channel's inner planes held. The barriers use this stack's line-up, HSE06 edges for the channel, and dielectric-dependent PBE0 edges for the vibrating glass. The channel is two mirrored halves, whose backs are capped with hydrogen and face each other across a gap.", "check_against_measurements": {"summary": "Barriers for holes were compared with 18 photoemission values from three groups, mostly of simple oxides on GaN. A change of insulator within one group's values was 0.63 eV off, against 1.03 eV for predicting no change, but among the metal oxides alone it was hardly better than predicting no change. Barriers for electrons failed the same check (1.6 eV off, no better than no change), and oxynitrides, the interface's own dipole and the other properties are unchecked.", "properties": {"barrier for holes": {"bar": "missed, with an error in a change of 0.63 eV, where 0.5 was allowed and predicting no change gives 1.03", "least_change_taken_as_resolved": "0.65 eV"}}, "failed": {"barrier for electrons": "an error in a change of 1.63 eV, against a bar of 0.50 and 1.60 for predicting no change"}}, "known_limit": "Against 12 measured cases on GaN and SiC, ten of this method's conduction edges were within about 0.8 eV, as often high as low. MgO's was about 3 eV too low, and that of an oxide of Al and Ti 1.5 eV too high. So a change in the barrier for electrons between insulators was no better than predicting none.", "caveats": ["By our own rule, a cell is partly crystallised if its cations' strongest Bragg peak is over half a perfect crystal's. Glassy ones have 0.15 to 0.4 of it, and some lie between.", "The hybrid's gaps of these glasses can miss those of real films by about 2 eV either way. Silica's is 9.9 eV against a measured 8.9 (Afanas'ev and Stesmans, 2000), and MgO's barriers on GaN are 2.3 eV for holes and 0.1 for electrons, against a measured 1.2 and 2.8 (Supardan and colleagues, 2019)."], "quench_ps": 14.4, "partly_crystallised": false, "strongest_bragg_peak_of_the_cations": 0.172, "barriers_ev": {"electrons": 0.127, "holes": 3.018}, "r2scan_gap_at_one_k_point_ev": 2.442, "largest_force_left_ev_angstrom": 0.076, "structure_from_learned_potential": {"lattice_angstrom": [[9.228, 5.328, 0.0], [-9.228, 5.328, 0.0], [0.0, 0.0, 46.461]], "sites_fractional": [["Si", 0.0025, 0.5021, 0.5883], ["Si", 0.1674, 0.832, 0.5913], ["Si", 0.0012, 0.9976, 0.592], ["Si", 0.1704, 0.336, 0.5901], ["Si", 0.3361, 0.67, 0.5889], ["Si", 0.3352, 0.1713, 0.5898], ["Si", 0.5026, 0.5072, 0.5895], ["Si", 0.6638, 0.8331, 0.591], ["Si", 0.506, 0.0085, 0.5902], ["Si", 0.6652, 0.3386, 0.5895], ["Si", 0.8319, 0.6672, 0.5903], ["Si", 0.8364, 0.1743, 0.5893], ["C", 0.1687, 0.6684, 0.576], ["C", 0.3349, 0.0026, 0.5779], ["C", 0.1667, 0.1668, 0.5772], ["C", 0.3348, 0.5029, 0.5761], ["C", 0.5008, 0.839, 0.5764], ["C", 0.4994, 0.3377, 0.5758], ["C", 0.6681, 0.6709, 0.5756], ["C", 0.8342, 0.0026, 0.5785], ["C", 0.6695, 0.1728, 0.5758], ["C", 0.8346, 0.501, 0.5763], ["C", 0.0015, 0.8331, 0.5772], ["C", 0.0039, 0.3357, 0.5761], ["Si", 0.167, 0.6672, 0.5355], ["Si", 0.3334, 0.0002, 0.5363], ["Si", 0.1665, 0.1664, 0.5361], ["Si", 0.3337, 0.5004, 0.5356], ["Si", 0.5002, 0.8345, 0.5358], ["Si", 0.4998, 0.3342, 0.5355], ["Si", 0.6669, 0.6676, 0.5357], ["Si", 0.8334, 0.9999, 0.5366], ["Si", 0.667, 0.1677, 0.5355], ["Si", 0.8332, 0.5, 0.5357], ["Si", 0.0001, 0.8333, 0.5363], ["Si", 0.0006, 0.3335, 0.5354], ["C", 0.1667, 0.5, 0.5222], ["C", 0.3333, 0.8333, 0.5222], ["C", 0.1667, 1.0, 0.5222], ["C", 0.3333, 0.3333, 0.5222], ["C", 0.5, 0.6667, 0.5222], ["C", 0.5, 0.1667, 0.5222], ["C", 0.6667, 0.5, 0.5222], ["C", 0.8333, 0.8333, 0.5222], ["C", 0.6667, 1.0, 0.5222], ["C", 0.8333, 0.3333, 0.5222], ["C", 0.0, 0.6667, 0.5222], ["C", 0.0, 0.1667, 0.5222], ["Si", 0.1667, 0.5, 0.4815], ["Si", 0.3333, 0.8333, 0.4815], ["Si", 0.1667, 1.0, 0.4815], ["Si", 0.3333, 0.3333, 0.4815], ["Si", 0.5, 0.6667, 0.4815], ["Si", 0.5, 0.1667, 0.4815], ["Si", 0.6667, 0.5, 0.4815], ["Si", 0.8333, 0.8333, 0.4815], ["Si", 0.6667, 1.0, 0.4815], ["Si", 0.8333, 0.3333, 0.4815], ["Si", 0.0, 0.6667, 0.4815], ["Si", 0.0, 0.1667, 0.4815], ["C", 0.1667, 0.6667, 0.4679], ["C", 0.3333, 0.0, 0.4679], ["C", 0.1667, 0.1667, 0.4679], ["C", 0.3333, 0.5, 0.4679], ["C", 0.5, 0.8333, 0.4679], ["C", 0.5, 0.3333, 0.4679], ["C", 0.6667, 0.6667, 0.4679], ["C", 0.8333, 0.0, 0.4679], ["C", 0.6667, 0.1667, 0.4679], ["C", 0.8333, 0.5, 0.4679], ["C", 0.0, 0.8333, 0.4679], ["C", 0.0, 0.3333, 0.4679], ["Si", 0.1667, 0.6667, 0.4272], ["Si", 0.3333, 0.0, 0.4272], ["Si", 0.1667, 0.1667, 0.4272], ["Si", 0.3333, 0.5, 0.4272], ["Si", 0.5, 0.8333, 0.4272], ["Si", 0.5, 0.3333, 0.4272], ["Si", 0.6667, 0.6667, 0.4272], ["Si", 0.8333, 0.0, 0.4272], ["Si", 0.6667, 0.1667, 0.4272], ["Si", 0.8333, 0.5, 0.4272], ["Si", 0.0, 0.8333, 0.4272], ["Si", 0.0, 0.3333, 0.4272], ["C", 1.0, 0.5, 0.4138], ["C", 0.1667, 0.8333, 0.4138], ["C", 0.0, 0.0, 0.4138], ["C", 0.1667, 0.3333, 0.4138], ["C", 0.3333, 0.6667, 0.4138], ["C", 0.3333, 0.1667, 0.4138], ["C", 0.5, 0.5, 0.4138], ["C", 0.6667, 0.8333, 0.4138], ["C", 0.5, 1.0, 0.4138], ["C", 0.6667, 0.3333, 0.4138], ["C", 0.8333, 0.6667, 0.4138], ["C", 0.8333, 0.1667, 0.4138], ["Si", 1.0, 0.5, 0.3731], ["Si", 0.1667, 0.8333, 0.3731], ["Si", 0.0, 0.0, 0.3731], ["Si", 0.1667, 0.3333, 0.3731], ["Si", 0.3333, 0.6667, 0.3731], ["Si", 0.3333, 0.1667, 0.3731], ["Si", 0.5, 0.5, 0.3731], ["Si", 0.6667, 0.8333, 0.3731], ["Si", 0.5, 1.0, 0.3731], ["Si", 0.6667, 0.3333, 0.3731], ["Si", 0.8333, 0.6667, 0.3731], ["Si", 0.8333, 0.1667, 0.3731], ["C", 0.1667, 0.6667, 0.3595], ["C", 0.3333, 0.0, 0.3595], ["C", 0.1667, 0.1667, 0.3595], ["C", 0.3333, 0.5, 0.3595], ["C", 0.5, 0.8333, 0.3595], ["C", 0.5, 0.3333, 0.3595], ["C", 0.6667, 0.6667, 0.3595], ["C", 0.8333, 0.0, 0.3595], ["C", 0.6667, 0.1667, 0.3595], ["C", 0.8333, 0.5, 0.3595], ["C", 0.0, 0.8333, 0.3595], ["C", 0.0, 0.3333, 0.3595], ["H", 0.1667, 0.6667, 0.3365], ["H", 0.3333, 0.0, 0.3365], ["H", 0.1667, 0.1667, 0.3365], ["H", 0.3333, 0.5, 0.3365], ["H", 0.5, 0.8333, 0.3365], ["H", 0.5, 0.3333, 0.3365], ["H", 0.6667, 0.6667, 0.3365], ["H", 0.8333, 0.0, 0.3365], ["H", 0.6667, 0.1667, 0.3365], ["H", 0.8333, 0.5, 0.3365], ["H", 0.0, 0.8333, 0.3365], ["H", 0.0, 0.3333, 0.3365], ["Si", 0.9979, 0.5032, 0.9986], ["Si", 0.1688, 0.8336, 0.9987], ["Si", 0.9986, 0.0002, 0.9992], ["Si", 0.1673, 0.3369, 0.9993], ["Si", 0.3309, 0.6655, 0.0013], ["Si", 0.3329, 0.1692, 0.0009], ["Si", 0.5002, 0.4968, 0.0019], ["Si", 0.6606, 0.8274, 0.9991], ["Si", 0.5001, 0.0016, 0.0004], ["Si", 0.6661, 0.3341, 0.0019], ["Si", 0.829, 0.6672, 0.0001], ["Si", 0.8335, 0.1697, 0.9969], ["C", 0.165, 0.6669, 0.0136], ["C", 0.333, 0.0014, 0.0132], ["C", 0.1652, 0.168, 0.013], ["C", 0.3345, 0.501, 0.0139], ["C", 0.4975, 0.8343, 0.0133], ["C", 0.4991, 0.3318, 0.0152], ["C", 0.6649, 0.6656, 0.0148], ["C", 0.8298, 0.0, 0.0116], ["C", 0.6675, 0.1668, 0.013], ["C", 0.8321, 0.5018, 0.0134], ["C", 0.0003, 0.8327, 0.0122], ["C", 0.9983, 0.3345, 0.0122], ["Si", 0.166, 0.6666, 0.0541], ["Si", 0.3332, 1.0, 0.0541], ["Si", 0.1661, 0.1669, 0.0539], ["Si", 0.3334, 0.5002, 0.0544], ["Si", 0.4997, 0.8336, 0.0541], ["Si", 0.4999, 0.3331, 0.055], ["Si", 0.6666, 0.6667, 0.0546], ["Si", 0.8327, 0.0004, 0.0531], ["Si", 0.6672, 0.1664, 0.054], ["Si", 0.8334, 0.5006, 0.0541], ["Si", 0.0001, 0.8331, 0.0536], ["Si", 0.9993, 0.3332, 0.0533], ["C", 0.1667, 0.5, 0.0676], ["C", 0.3333, 0.8333, 0.0676], ["C", 0.1667, 1.0, 0.0676], ["C", 0.3333, 0.3333, 0.0676], ["C", 0.5, 0.6667, 0.0676], ["C", 0.5, 0.1667, 0.0676], ["C", 0.6667, 0.5, 0.0676], ["C", 0.8333, 0.8333, 0.0676], ["C", 0.6667, 1.0, 0.0676], ["C", 0.8333, 0.3333, 0.0676], ["C", 0.0, 0.6667, 0.0676], ["C", 0.0, 0.1667, 0.0676], ["Si", 0.1667, 0.5, 0.1084], ["Si", 0.3333, 0.8333, 0.1084], ["Si", 0.1667, 1.0, 0.1084], ["Si", 0.3333, 0.3333, 0.1084], ["Si", 0.5, 0.6667, 0.1084], ["Si", 0.5, 0.1667, 0.1084], ["Si", 0.6667, 0.5, 0.1084], ["Si", 0.8333, 0.8333, 0.1084], ["Si", 0.6667, 1.0, 0.1084], ["Si", 0.8333, 0.3333, 0.1084], ["Si", 0.0, 0.6667, 0.1084], ["Si", 0.0, 0.1667, 0.1084], ["C", 0.1667, 0.6667, 0.122], ["C", 0.3333, 0.0, 0.122], ["C", 0.1667, 0.1667, 0.122], ["C", 0.3333, 0.5, 0.122], ["C", 0.5, 0.8333, 0.122], ["C", 0.5, 0.3333, 0.122], ["C", 0.6667, 0.6667, 0.122], ["C", 0.8333, 0.0, 0.122], ["C", 0.6667, 0.1667, 0.122], ["C", 0.8333, 0.5, 0.122], ["C", 0.0, 0.8333, 0.122], ["C", 0.0, 0.3333, 0.122], ["Si", 0.1667, 0.6667, 0.1626], ["Si", 0.3333, 0.0, 0.1626], ["Si", 0.1667, 0.1667, 0.1626], ["Si", 0.3333, 0.5, 0.1626], ["Si", 0.5, 0.8333, 0.1626], ["Si", 0.5, 0.3333, 0.1626], ["Si", 0.6667, 0.6667, 0.1626], ["Si", 0.8333, 0.0, 0.1626], ["Si", 0.6667, 0.1667, 0.1626], ["Si", 0.8333, 0.5, 0.1626], ["Si", 0.0, 0.8333, 0.1626], ["Si", 0.0, 0.3333, 0.1626], ["C", 1.0, 0.5, 0.176], ["C", 0.1667, 0.8333, 0.176], ["C", 0.0, 0.0, 0.176], ["C", 0.1667, 0.3333, 0.176], ["C", 0.3333, 0.6667, 0.176], ["C", 0.3333, 0.1667, 0.176], ["C", 0.5, 0.5, 0.176], ["C", 0.6667, 0.8333, 0.176], ["C", 0.5, 1.0, 0.176], ["C", 0.6667, 0.3333, 0.176], ["C", 0.8333, 0.6667, 0.176], ["C", 0.8333, 0.1667, 0.176], ["Si", 1.0, 0.5, 0.2168], ["Si", 0.1667, 0.8333, 0.2168], ["Si", 0.0, 0.0, 0.2168], ["Si", 0.1667, 0.3333, 0.2168], ["Si", 0.3333, 0.6667, 0.2168], ["Si", 0.3333, 0.1667, 0.2168], ["Si", 0.5, 0.5, 0.2168], ["Si", 0.6667, 0.8333, 0.2168], ["Si", 0.5, 1.0, 0.2168], ["Si", 0.6667, 0.3333, 0.2168], ["Si", 0.8333, 0.6667, 0.2168], ["Si", 0.8333, 0.1667, 0.2168], ["C", 0.1667, 0.6667, 0.2303], ["C", 0.3333, 0.0, 0.2303], ["C", 0.1667, 0.1667, 0.2303], ["C", 0.3333, 0.5, 0.2303], ["C", 0.5, 0.8333, 0.2303], ["C", 0.5, 0.3333, 0.2303], ["C", 0.6667, 0.6667, 0.2303], ["C", 0.8333, 0.0, 0.2303], ["C", 0.6667, 0.1667, 0.2303], ["C", 0.8333, 0.5, 0.2303], ["C", 0.0, 0.8333, 0.2303], ["C", 0.0, 0.3333, 0.2303], ["H", 0.1667, 0.6667, 0.2534], ["H", 0.3333, 0.0, 0.2534], ["H", 0.1667, 0.1667, 0.2534], ["H", 0.3333, 0.5, 0.2534], ["H", 0.5, 0.8333, 0.2534], ["H", 0.5, 0.3333, 0.2534], ["H", 0.6667, 0.6667, 0.2534], ["H", 0.8333, 0.0, 0.2534], ["H", 0.6667, 0.1667, 0.2534], ["H", 0.8333, 0.5, 0.2534], ["H", 0.0, 0.8333, 0.2534], ["H", 0.0, 0.3333, 0.2534], ["O", 0.4653, 0.6794, 0.8041], ["O", 0.205, 0.427, 0.8041], ["O", 0.8155, 0.8855, 0.678], ["O", 0.7584, 0.6905, 0.8671], ["O", 0.1741, 0.3373, 0.6253], ["Ga", 0.7364, 0.2134, 0.8722], ["Ga", 0.2887, 0.796, 0.8738], ["O", 0.9918, 0.5196, 0.9644], ["O", 0.4719, 0.465, 0.8245], ["O", 0.4782, 0.1043, 0.7294], ["O", 0.6423, 0.3427, 0.625], ["Be", 0.9656, 0.2833, 0.7396], ["Be", 0.7668, 0.7447, 0.7459], ["O", 0.3559, 0.194, 0.9658], ["O", 0.8946, 0.9218, 0.7375], ["Ga", 0.6399, 0.2674, 0.7449], ["O", 0.2195, 0.1169, 0.7276], ["Be", 0.2611, 0.0732, 0.884], ["Ga", 0.6367, 0.171, 0.9428], ["Ga", 0.2699, 0.9733, 0.7159], ["O", 0.976, 0.138, 0.8113], ["O", 0.3613, 0.702, 0.7355], ["O", 0.0152, 0.4989, 0.6242], ["O", 0.9384, 0.3683, 0.6738], ["O", 0.3613, 0.8942, 0.6919], ["Be", 0.4665, 0.5872, 0.9083], ["Ga", 0.0295, 0.0209, 0.9277], ["Be", 0.8442, 0.1502, 0.8231], ["Ga", 0.369, 0.7214, 0.6958], ["Ga", 0.3616, 0.3853, 0.8587], ["O", 0.7746, 0.2061, 0.7564], ["O", 0.4787, 0.5566, 0.8769], ["Be", 0.0122, 0.8024, 0.7647], ["Be", 0.5119, 0.3334, 0.9542], ["O", 0.497, 0.2255, 0.9233], ["O", 0.9255, 0.8478, 0.9076], ["Ga", 0.548, 0.0472, 0.6966], ["O", 0.8345, 0.1335, 0.8558], ["O", 0.6341, 0.7885, 0.9653], ["Ga", 0.2548, 0.2608, 0.6485], ["Ga", 0.0621, 0.0696, 0.7522], ["Be", 0.5351, 0.8237, 0.7467], ["O", 0.6342, 0.7582, 0.7582], ["O", 0.7258, 0.1575, 0.8069], ["O", 0.1787, 0.6083, 0.8659], ["O", 0.7485, 0.1926, 0.9115], ["O", 0.7062, 0.3794, 0.7773], ["O", 0.6333, 0.8184, 0.6253], ["Ga", 0.3951, 0.8052, 0.8029], ["O", 0.0119, 0.9924, 0.6265], ["Be", 0.6279, 0.6483, 0.9545], ["O", 0.7097, 0.1001, 0.6735], ["Be", 0.3742, 0.5171, 0.8083], ["Be", 0.0879, 0.2736, 0.793], ["Ga", 0.8352, 0.6779, 0.9268], ["O", 0.531, 0.9242, 0.775], ["O", 0.357, 0.3327, 0.6847], ["Be", 0.7898, 0.5429, 0.7843], ["O", 0.182, 0.3593, 0.9649], ["O", 0.5023, 0.1753, 0.6716], ["Be", 0.1179, 0.5118, 0.8035], ["O", 0.0968, 0.8828, 0.6891], ["Ga", 0.1621, 0.4723, 0.8912], ["Be", 0.6667, 0.5147, 0.6361], ["Be", 0.2245, 0.2012, 0.6998], ["O", 0.3398, 0.6673, 0.6249], ["O", 0.5492, 0.1573, 0.8664], ["Ga", 0.1748, 0.6616, 0.6432], ["Be", 0.9038, 0.2265, 0.9259], ["Be", 0.778, 0.5485, 0.7065], ["O", 0.6508, 0.3266, 0.9662], ["Ga", 0.9399, 0.9468, 0.8142], ["O", 0.9359, 0.5926, 0.7005], ["O", 0.3608, 0.2313, 0.8741], ["O", 0.5343, 0.0488, 0.6256], ["Be", 0.5165, 0.2666, 0.8867], ["Be", 0.2601, 0.503, 0.9496], ["Ga", 0.8003, 0.9786, 0.7116], ["Be", 0.3384, 0.1377, 0.9347], ["O", 0.6388, 0.4303, 0.8843], ["O", 0.8872, 0.5526, 0.913], ["Be", 0.8873, 0.8362, 0.8751], ["O", 0.6085, 0.921, 0.718], ["O", 0.821, 0.1813, 0.9613], ["Be", 0.8021, 0.3073, 0.7883], ["Be", 0.5038, 0.1825, 0.6382], ["Ga", 0.5352, 0.346, 0.6867], ["Be", 0.6681, 0.0744, 0.7785], ["O", 0.0576, 0.9473, 0.7836], ["O", 0.6685, 0.3864, 0.7151], ["O", 0.3787, 0.8396, 0.9088], ["O", 0.3504, 0.1823, 0.626], ["Be", 0.0178, 0.501, 0.6965], ["Ga", 0.3368, 0.8252, 0.9458], ["Be", 0.424, 0.0252, 0.8522], ["Ga", 0.6647, 0.6939, 0.6831], ["O", 0.856, 0.6802, 0.7656], ["Be", 0.6295, 0.5714, 0.8867], ["O", 0.5129, 0.4843, 0.9661], ["Ga", 0.1751, 0.636, 0.7489], ["O", 0.0638, 0.2391, 0.7604], ["O", 0.4915, 0.6839, 0.6732], ["Be", 0.6854, 0.0916, 0.6411], ["O", 0.3217, 0.6591, 0.9653], ["O", 0.7465, 0.7973, 0.8123], ["O", 0.8098, 0.6447, 0.6244], ["O", 0.9493, 0.4258, 0.8059], ["O", 0.5115, 0.5236, 0.625], ["O", 0.1704, 0.8132, 0.6262], ["O", 0.8339, 0.1997, 0.625], ["O", 0.5004, 0.0005, 0.9636], ["Be", 0.6195, 0.7591, 0.7901], ["Be", 0.4942, 0.6797, 0.638], ["Ga", 0.0026, 0.948, 0.6647], ["O", 0.9999, 0.9991, 0.9649], ["O", 0.1651, 0.33, 0.8665], ["O", 0.6296, 0.6289, 0.9202], ["O", 0.0452, 0.4609, 0.7317], ["O", 0.19, 0.8403, 0.9636], ["O", 0.9136, 0.1777, 0.7124], ["O", 0.1253, 0.7955, 0.7394], ["Be", 0.9638, 0.4914, 0.9328], ["O", 0.9799, 0.9705, 0.855], ["Be", 0.8586, 0.2194, 0.6861], ["O", 0.2014, 0.6706, 0.7891], ["Ga", 0.001, 0.1468, 0.8702], ["O", 0.7985, 0.6657, 0.965], ["Ga", 0.6746, 0.6141, 0.8318], ["Be", 0.8704, 0.4682, 0.8303], ["O", 0.1816, 0.612, 0.6804], ["O", 0.2682, 0.9579, 0.8664], ["Be", 0.7994, 0.4754, 0.8851], ["O", 0.9693, 0.1336, 0.9098], ["O", 0.7278, 0.6581, 0.7168], ["O", 0.2088, 0.062, 0.9155], ["O", 0.6615, 0.5242, 0.6698], ["Be", 0.0326, 0.7472, 0.7077], ["O", 0.4134, 0.886, 0.8383], ["O", 0.802, 0.5579, 0.8182], ["O", 0.1143, 0.1414, 0.6751], ["O", 0.3128, 0.5282, 0.9184], ["O", 0.8495, 0.4089, 0.8615], ["Be", 0.9342, 0.3541, 0.6417], ["O", 0.0143, 0.3956, 0.9176]]}, "structure_after_r2scan": {"lattice_angstrom": [[9.228, 5.328, 0.0], [-9.228, 5.328, 0.0], [0.0, 0.0, 46.461]], "sites_fractional": [["Si", 0.0014, 0.5, 0.5883], ["Si", 0.1665, 0.8302, 0.5913], ["Si", 0.0012, 0.9958, 0.5918], ["Si", 0.1694, 0.3335, 0.5902], ["Si", 0.3356, 0.6681, 0.5888], ["Si", 0.3347, 0.169, 0.5897], ["Si", 0.5017, 0.5051, 0.5892], ["Si", 0.6633, 0.831, 0.591], ["Si", 0.5054, 0.0061, 0.59], ["Si", 0.6646, 0.3364, 0.5894], ["Si", 0.831, 0.6653, 0.5904], ["Si", 0.8357, 0.172, 0.5891], ["C", 0.168, 0.6667, 0.5762], ["C", 0.3342, 0.0006, 0.5778], ["C", 0.1664, 0.1652, 0.5771], ["C", 0.3337, 0.5009, 0.5761], ["C", 0.5003, 0.8371, 0.5764], ["C", 0.4988, 0.3357, 0.5758], ["C", 0.6679, 0.6693, 0.5755], ["C", 0.834, 0.0009, 0.5786], ["C", 0.669, 0.1709, 0.5758], ["C", 0.8342, 0.4996, 0.5764], ["C", 0.0007, 0.8314, 0.5773], ["C", 0.0032, 0.3341, 0.5762], ["Si", 0.1669, 0.6668, 0.5355], ["Si", 0.3332, 0.9998, 0.5362], ["Si", 0.1666, 0.1662, 0.5361], ["Si", 0.3334, 0.4999, 0.5356], ["Si", 0.5001, 0.8342, 0.5358], ["Si", 0.4997, 0.3339, 0.5355], ["Si", 0.667, 0.6674, 0.5356], ["Si", 0.8333, 0.9995, 0.5366], ["Si", 0.667, 0.1675, 0.5354], ["Si", 0.8331, 0.4997, 0.5357], ["Si", 0.9999, 0.8328, 0.5363], ["Si", 0.0006, 0.3332, 0.5355], ["C", 0.1667, 0.5, 0.5222], ["C", 0.3333, 0.8333, 0.5222], ["C", 0.1667, 1.0, 0.5222], ["C", 0.3333, 0.3333, 0.5222], ["C", 0.5, 0.6667, 0.5222], ["C", 0.5, 0.1667, 0.5222], ["C", 0.6667, 0.5, 0.5222], ["C", 0.8333, 0.8333, 0.5222], ["C", 0.6667, 1.0, 0.5222], ["C", 0.8333, 0.3333, 0.5222], ["C", 0.0, 0.6667, 0.5222], ["C", 0.0, 0.1667, 0.5222], ["Si", 0.1667, 0.5, 0.4815], ["Si", 0.3333, 0.8333, 0.4815], ["Si", 0.1667, 1.0, 0.4815], ["Si", 0.3333, 0.3333, 0.4815], ["Si", 0.5, 0.6667, 0.4815], ["Si", 0.5, 0.1667, 0.4815], ["Si", 0.6667, 0.5, 0.4815], ["Si", 0.8333, 0.8333, 0.4815], ["Si", 0.6667, 1.0, 0.4815], ["Si", 0.8333, 0.3333, 0.4815], ["Si", 0.0, 0.6667, 0.4815], ["Si", 0.0, 0.1667, 0.4815], ["C", 0.1667, 0.6667, 0.4679], ["C", 0.3333, 0.0, 0.4679], ["C", 0.1667, 0.1667, 0.4679], ["C", 0.3333, 0.5, 0.4679], ["C", 0.5, 0.8333, 0.4679], ["C", 0.5, 0.3333, 0.4679], ["C", 0.6667, 0.6667, 0.4679], ["C", 0.8333, 0.0, 0.4679], ["C", 0.6667, 0.1667, 0.4679], ["C", 0.8333, 0.5, 0.4679], ["C", 0.0, 0.8333, 0.4679], ["C", 0.0, 0.3333, 0.4679], ["Si", 0.1667, 0.6667, 0.4272], ["Si", 0.3333, 0.0, 0.4272], ["Si", 0.1667, 0.1667, 0.4272], ["Si", 0.3333, 0.5, 0.4272], ["Si", 0.5, 0.8333, 0.4272], ["Si", 0.5, 0.3333, 0.4272], ["Si", 0.6667, 0.6667, 0.4272], ["Si", 0.8333, 0.0, 0.4272], ["Si", 0.6667, 0.1667, 0.4272], ["Si", 0.8333, 0.5, 0.4272], ["Si", 0.0, 0.8333, 0.4272], ["Si", 0.0, 0.3333, 0.4272], ["C", 1.0, 0.5, 0.4138], ["C", 0.1667, 0.8333, 0.4138], ["C", 0.0, 0.0, 0.4138], ["C", 0.1667, 0.3333, 0.4138], ["C", 0.3333, 0.6667, 0.4138], ["C", 0.3333, 0.1667, 0.4138], ["C", 0.5, 0.5, 0.4138], ["C", 0.6667, 0.8333, 0.4138], ["C", 0.5, 1.0, 0.4138], ["C", 0.6667, 0.3333, 0.4138], ["C", 0.8333, 0.6667, 0.4138], ["C", 0.8333, 0.1667, 0.4138], ["Si", 1.0, 0.5, 0.3731], ["Si", 0.1667, 0.8333, 0.3731], ["Si", 0.0, 0.0, 0.3731], ["Si", 0.1667, 0.3333, 0.3731], ["Si", 0.3333, 0.6667, 0.3731], ["Si", 0.3333, 0.1667, 0.3731], ["Si", 0.5, 0.5, 0.3731], ["Si", 0.6667, 0.8333, 0.3731], ["Si", 0.5, 1.0, 0.3731], ["Si", 0.6667, 0.3333, 0.3731], ["Si", 0.8333, 0.6667, 0.3731], ["Si", 0.8333, 0.1667, 0.3731], ["C", 0.1667, 0.6667, 0.3595], ["C", 0.3333, 0.0, 0.3595], ["C", 0.1667, 0.1667, 0.3595], ["C", 0.3333, 0.5, 0.3595], ["C", 0.5, 0.8333, 0.3595], ["C", 0.5, 0.3333, 0.3595], ["C", 0.6667, 0.6667, 0.3595], ["C", 0.8333, 0.0, 0.3595], ["C", 0.6667, 0.1667, 0.3595], ["C", 0.8333, 0.5, 0.3595], ["C", 0.0, 0.8333, 0.3595], ["C", 0.0, 0.3333, 0.3595], ["H", 0.1667, 0.6667, 0.3365], ["H", 0.3333, 0.0, 0.3365], ["H", 0.1667, 0.1667, 0.3365], ["H", 0.3333, 0.5, 0.3365], ["H", 0.5, 0.8333, 0.3365], ["H", 0.5, 0.3333, 0.3365], ["H", 0.6667, 0.6667, 0.3365], ["H", 0.8333, 0.0, 0.3365], ["H", 0.6667, 0.1667, 0.3365], ["H", 0.8333, 0.5, 0.3365], ["H", 0.0, 0.8333, 0.3365], ["H", 0.0, 0.3333, 0.3365], ["Si", 0.9984, 0.5012, 0.9985], ["Si", 0.1691, 0.8321, 0.9987], ["Si", 0.9983, 0.9982, 0.9993], ["Si", 0.1667, 0.3345, 0.9995], ["Si", 0.3303, 0.6629, 0.0015], ["Si", 0.332, 0.1669, 0.001], ["Si", 0.4998, 0.497, 0.0026], ["Si", 0.6611, 0.826, 0.9989], ["Si", 0.4997, 0.9987, 0.0003], ["Si", 0.6665, 0.3319, 0.0016], ["Si", 0.8299, 0.6654, 0.0003], ["Si", 0.8332, 0.1676, 0.9969], ["C", 0.1649, 0.6652, 0.0135], ["C", 0.3333, 0.0001, 0.0131], ["C", 0.1649, 0.1659, 0.013], ["C", 0.3339, 0.4991, 0.0143], ["C", 0.4977, 0.832, 0.0132], ["C", 0.4992, 0.3306, 0.0149], ["C", 0.6657, 0.6648, 0.0148], ["C", 0.83, 0.9984, 0.0115], ["C", 0.6672, 0.165, 0.0128], ["C", 0.832, 0.4996, 0.0132], ["C", 0.0005, 0.8313, 0.0122], ["C", 0.9981, 0.3328, 0.0121], ["Si", 0.1659, 0.6663, 0.054], ["Si", 0.3331, 0.9998, 0.054], ["Si", 0.1661, 0.1665, 0.0539], ["Si", 0.3333, 0.4999, 0.0546], ["Si", 0.4997, 0.8332, 0.0541], ["Si", 0.4999, 0.3328, 0.055], ["Si", 0.6667, 0.6666, 0.0547], ["Si", 0.8325, 0.0, 0.0531], ["Si", 0.6671, 0.1661, 0.0539], ["Si", 0.8333, 0.5001, 0.0541], ["Si", 0.0002, 0.8326, 0.0536], ["Si", 0.9992, 0.3328, 0.0533], ["C", 0.1667, 0.5, 0.0676], ["C", 0.3333, 0.8333, 0.0676], ["C", 0.1667, 1.0, 0.0676], ["C", 0.3333, 0.3333, 0.0676], ["C", 0.5, 0.6667, 0.0676], ["C", 0.5, 0.1667, 0.0676], ["C", 0.6667, 0.5, 0.0676], ["C", 0.8333, 0.8333, 0.0676], ["C", 0.6667, 1.0, 0.0676], ["C", 0.8333, 0.3333, 0.0676], ["C", 0.0, 0.6667, 0.0676], ["C", 0.0, 0.1667, 0.0676], ["Si", 0.1667, 0.5, 0.1084], ["Si", 0.3333, 0.8333, 0.1084], ["Si", 0.1667, 1.0, 0.1084], ["Si", 0.3333, 0.3333, 0.1084], ["Si", 0.5, 0.6667, 0.1084], ["Si", 0.5, 0.1667, 0.1084], ["Si", 0.6667, 0.5, 0.1084], ["Si", 0.8333, 0.8333, 0.1084], ["Si", 0.6667, 1.0, 0.1084], ["Si", 0.8333, 0.3333, 0.1084], ["Si", 0.0, 0.6667, 0.1084], ["Si", 0.0, 0.1667, 0.1084], ["C", 0.1667, 0.6667, 0.122], ["C", 0.3333, 0.0, 0.122], ["C", 0.1667, 0.1667, 0.122], ["C", 0.3333, 0.5, 0.122], ["C", 0.5, 0.8333, 0.122], ["C", 0.5, 0.3333, 0.122], ["C", 0.6667, 0.6667, 0.122], ["C", 0.8333, 0.0, 0.122], ["C", 0.6667, 0.1667, 0.122], ["C", 0.8333, 0.5, 0.122], ["C", 0.0, 0.8333, 0.122], ["C", 0.0, 0.3333, 0.122], ["Si", 0.1667, 0.6667, 0.1626], ["Si", 0.3333, 0.0, 0.1626], ["Si", 0.1667, 0.1667, 0.1626], ["Si", 0.3333, 0.5, 0.1626], ["Si", 0.5, 0.8333, 0.1626], ["Si", 0.5, 0.3333, 0.1626], ["Si", 0.6667, 0.6667, 0.1626], ["Si", 0.8333, 0.0, 0.1626], ["Si", 0.6667, 0.1667, 0.1626], ["Si", 0.8333, 0.5, 0.1626], ["Si", 0.0, 0.8333, 0.1626], ["Si", 0.0, 0.3333, 0.1626], ["C", 1.0, 0.5, 0.176], ["C", 0.1667, 0.8333, 0.176], ["C", 0.0, 0.0, 0.176], ["C", 0.1667, 0.3333, 0.176], ["C", 0.3333, 0.6667, 0.176], ["C", 0.3333, 0.1667, 0.176], ["C", 0.5, 0.5, 0.176], ["C", 0.6667, 0.8333, 0.176], ["C", 0.5, 1.0, 0.176], ["C", 0.6667, 0.3333, 0.176], ["C", 0.8333, 0.6667, 0.176], ["C", 0.8333, 0.1667, 0.176], ["Si", 1.0, 0.5, 0.2168], ["Si", 0.1667, 0.8333, 0.2168], ["Si", 0.0, 0.0, 0.2168], ["Si", 0.1667, 0.3333, 0.2168], ["Si", 0.3333, 0.6667, 0.2168], ["Si", 0.3333, 0.1667, 0.2168], ["Si", 0.5, 0.5, 0.2168], ["Si", 0.6667, 0.8333, 0.2168], ["Si", 0.5, 1.0, 0.2168], ["Si", 0.6667, 0.3333, 0.2168], ["Si", 0.8333, 0.6667, 0.2168], ["Si", 0.8333, 0.1667, 0.2168], ["C", 0.1667, 0.6667, 0.2303], ["C", 0.3333, 0.0, 0.2303], ["C", 0.1667, 0.1667, 0.2303], ["C", 0.3333, 0.5, 0.2303], ["C", 0.5, 0.8333, 0.2303], ["C", 0.5, 0.3333, 0.2303], ["C", 0.6667, 0.6667, 0.2303], ["C", 0.8333, 0.0, 0.2303], ["C", 0.6667, 0.1667, 0.2303], ["C", 0.8333, 0.5, 0.2303], ["C", 0.0, 0.8333, 0.2303], ["C", 0.0, 0.3333, 0.2303], ["H", 0.1667, 0.6667, 0.2534], ["H", 0.3333, 0.0, 0.2534], ["H", 0.1667, 0.1667, 0.2534], ["H", 0.3333, 0.5, 0.2534], ["H", 0.5, 0.8333, 0.2534], ["H", 0.5, 0.3333, 0.2534], ["H", 0.6667, 0.6667, 0.2534], ["H", 0.8333, 0.0, 0.2534], ["H", 0.6667, 0.1667, 0.2534], ["H", 0.8333, 0.5, 0.2534], ["H", 0.0, 0.8333, 0.2534], ["H", 0.0, 0.3333, 0.2534], ["O", 0.4606, 0.6597, 0.8042], ["O", 0.2011, 0.4075, 0.8043], ["O", 0.8161, 0.8733, 0.6785], ["O", 0.7618, 0.6702, 0.8676], ["O", 0.171, 0.3312, 0.6256], ["Ga", 0.736, 0.1965, 0.8718], ["Ga", 0.2844, 0.7762, 0.874], ["O", 0.9927, 0.5156, 0.9642], ["O", 0.4703, 0.4476, 0.8249], ["O", 0.4682, 0.0862, 0.7286], ["O", 0.641, 0.3388, 0.6248], ["Be", 0.0079, 0.2857, 0.7355], ["Be", 0.765, 0.7344, 0.7463], ["O", 0.3575, 0.1934, 0.9655], ["O", 0.8912, 0.9102, 0.7381], ["Ga", 0.6267, 0.2483, 0.7451], ["O", 0.216, 0.0992, 0.7269], ["Be", 0.2609, 0.0571, 0.8847], ["Ga", 0.6339, 0.1643, 0.942], ["Ga", 0.2678, 0.958, 0.7146], ["O", 0.9694, 0.1185, 0.8092], ["O", 0.3627, 0.6907, 0.7344], ["O", 0.014, 0.495, 0.6244], ["O", 0.9366, 0.3588, 0.6737], ["O", 0.3622, 0.882, 0.6904], ["Be", 0.4696, 0.5755, 0.9084], ["Ga", 0.0275, 0.008, 0.9279], ["Be", 0.8407, 0.1327, 0.8224], ["Ga", 0.3668, 0.7085, 0.6947], ["Ga", 0.3624, 0.3678, 0.8594], ["O", 0.7451, 0.1762, 0.7572], ["O", 0.4814, 0.5395, 0.8773], ["Be", 0.0119, 0.7853, 0.765], ["Be", 0.5085, 0.3369, 0.9582], ["O", 0.4903, 0.1904, 0.9213], ["O", 0.9284, 0.8343, 0.9076], ["Ga", 0.547, 0.0358, 0.6961], ["O", 0.8385, 0.1213, 0.8552], ["O", 0.6367, 0.7868, 0.9651], ["Ga", 0.2477, 0.2482, 0.6481], ["Ga", 0.0631, 0.0518, 0.7521], ["Be", 0.533, 0.8114, 0.7465], ["O", 0.6329, 0.7475, 0.7589], ["O", 0.7168, 0.1355, 0.8077], ["O", 0.1778, 0.5884, 0.8657], ["O", 0.7493, 0.1834, 0.9111], ["O", 0.6982, 0.3632, 0.7774], ["O", 0.6328, 0.8145, 0.6253], ["Ga", 0.3877, 0.7834, 0.8031], ["O", 0.0151, 0.9907, 0.6264], ["Be", 0.6334, 0.6478, 0.9547], ["O", 0.7101, 0.0902, 0.6735], ["Be", 0.3706, 0.4979, 0.8089], ["Be", 0.087, 0.256, 0.7922], ["Ga", 0.8376, 0.6646, 0.9272], ["O", 0.5156, 0.903, 0.7751], ["O", 0.3522, 0.3181, 0.6846], ["Be", 0.7867, 0.5262, 0.7842], ["O", 0.183, 0.3547, 0.9652], ["O", 0.504, 0.1674, 0.6714], ["Be", 0.1113, 0.49, 0.803], ["O", 0.093, 0.8655, 0.689], ["Ga", 0.1632, 0.4557, 0.8918], ["Be", 0.6643, 0.5089, 0.6357], ["Be", 0.2222, 0.1864, 0.6995], ["O", 0.3394, 0.6639, 0.6249], ["O", 0.5489, 0.1378, 0.8653], ["Ga", 0.1746, 0.6586, 0.6426], ["Be", 0.9006, 0.2138, 0.9262], ["Be", 0.7755, 0.5349, 0.7101], ["O", 0.6464, 0.3225, 0.9656], ["Ga", 0.9363, 0.9295, 0.814], ["O", 0.9312, 0.576, 0.7028], ["O", 0.3613, 0.2116, 0.8732], ["O", 0.5343, 0.0444, 0.6255], ["Be", 0.5152, 0.2433, 0.8866], ["Be", 0.2641, 0.4978, 0.9499], ["Ga", 0.8009, 0.9698, 0.7117], ["Be", 0.3395, 0.1261, 0.935], ["O", 0.6369, 0.4096, 0.8855], ["O", 0.8892, 0.5401, 0.9127], ["Be", 0.8889, 0.8192, 0.8753], ["O", 0.6092, 0.911, 0.7181], ["O", 0.8192, 0.1771, 0.9613], ["Be", 0.7888, 0.2821, 0.7874], ["Be", 0.5039, 0.1772, 0.638], ["Ga", 0.533, 0.337, 0.6863], ["Be", 0.6506, 0.0528, 0.7793], ["O", 0.0566, 0.9297, 0.7836], ["O", 0.6588, 0.3737, 0.7162], ["O", 0.3706, 0.8161, 0.9091], ["O", 0.3497, 0.1772, 0.626], ["Be", 0.0181, 0.4914, 0.6958], ["Ga", 0.3373, 0.8194, 0.9461], ["Be", 0.4205, 0.0048, 0.8524], ["Ga", 0.6644, 0.6822, 0.6831], ["O", 0.8549, 0.6645, 0.7655], ["Be", 0.6308, 0.5525, 0.8874], ["O", 0.5127, 0.485, 0.9667], ["Ga", 0.1792, 0.6266, 0.7483], ["O", 0.0764, 0.2288, 0.7592], ["O", 0.4909, 0.6727, 0.6729], ["Be", 0.6847, 0.0848, 0.6409], ["O", 0.3214, 0.6533, 0.9654], ["O", 0.7429, 0.7778, 0.8127], ["O", 0.8083, 0.642, 0.6246], ["O", 0.9419, 0.4023, 0.8049], ["O", 0.5105, 0.5206, 0.6247], ["O", 0.1679, 0.8103, 0.6263], ["O", 0.8325, 0.1955, 0.6251], ["O", 0.4997, 0.9939, 0.9636], ["Be", 0.6158, 0.7408, 0.7907], ["Be", 0.4948, 0.6726, 0.6376], ["Ga", 0.0011, 0.9339, 0.6638], ["O", 0.9992, 0.9952, 0.965], ["O", 0.1662, 0.3118, 0.8674], ["O", 0.6327, 0.6184, 0.9203], ["O", 0.0591, 0.4511, 0.7302], ["O", 0.1921, 0.8389, 0.9636], ["O", 0.9173, 0.17, 0.7121], ["O", 0.1249, 0.7812, 0.7394], ["Be", 0.9662, 0.4803, 0.9329], ["O", 0.9766, 0.9533, 0.8547], ["Be", 0.8582, 0.2099, 0.686], ["O", 0.1952, 0.6486, 0.7887], ["Ga", 0.9997, 0.1297, 0.8708], ["O", 0.7988, 0.6617, 0.965], ["Ga", 0.674, 0.5958, 0.8324], ["Be", 0.8668, 0.4481, 0.8297], ["O", 0.1774, 0.6048, 0.6798], ["O", 0.2657, 0.9393, 0.8673], ["Be", 0.7989, 0.4588, 0.8852], ["O", 0.9626, 0.1168, 0.9099], ["O", 0.7249, 0.6464, 0.7174], ["O", 0.2078, 0.0539, 0.9158], ["O", 0.6555, 0.5134, 0.6692], ["Be", 0.0297, 0.7327, 0.7082], ["O", 0.407, 0.8644, 0.8385], ["O", 0.8018, 0.5415, 0.8181], ["O", 0.1113, 0.1261, 0.6752], ["O", 0.3158, 0.5156, 0.9187], ["O", 0.8469, 0.3927, 0.861], ["Be", 0.934, 0.3488, 0.6414], ["O", 0.0154, 0.3828, 0.9181]]}, "definitions": "The barrier for holes is the channel's valence edge less the insulator's, and that for electrons is the insulator's conduction edge less the channel's. By our own rule, the glass's valence edge passes over one filled level for every 20 anions, which in oxides usually puts it 0.2 to 0.7 eV under the highest, and with nitrogen can put it further. Its conduction edge passes over up to as many empty levels that are spread over fewer than ten atoms.", "run_times": ["r²SCAN and HSE06 on the channel's crystal (8 atoms): 8 s on 16 vCPUs (Intel Xeon).", "melt, quench and vibrations of the glass with PET-MAD, 6 runs (132 atoms): 1,342 to 3,944 s each on 4 vCPUs (AMD EPYC, Intel Xeon).", "r²SCAN relaxation of the glass in the DFT code, 6 runs (132 atoms): 163 to 310 s each on 16 vCPUs (AMD EPYC, Intel Xeon).", "levels of the glass in the DFT code, once with HSE06 and twice with dielectric-dependent PBE0, 6 runs (132 atoms): 235 to 368 s each on 16 vCPUs (AMD EPYC).", "melt and quench of the insulator on the channel with PET-MAD, 10 runs (312 atoms): 1,111 to 2,030 s each on 16 vCPUs (AMD EPYC, Intel Xeon).", "r²SCAN relaxation of the stack in the DFT code, 10 runs (408 atoms): 154 to 511 s each on 16 vCPUs (AMD EPYC, Intel Xeon)."]}